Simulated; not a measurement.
{"formula": "LuSb2O4Cl", "space_group": "P4/mmm", "property": "relaxed structure and formation energy", "method": {"name": "r²SCAN", "program": "our DFT code", "known_error": "On oxides and halides in our tests, it missed measured formation enthalpies by 0.07 eV per atom and volumes by 1% on average. Its competing phases and elements may have used any of our builds. Put on one zero, their energies agreed within 0.13 meV per atom in nine of ten, but about one magnetic run in fifty ended in another state."}, "notes": ["A learned potential took the relaxation's first steps, and DFT finished it. No distortion of lower symmetry was looked for, except any that an order of spins or orbitals brings, so the crystal may be unstable against one.", "The values with spin–orbit coupling rest on a further run, with no atom moved. All the others leave it out. In our tests on six compounds, our DFT code and VASP differed by 0.01 eV per atom on average in the coupling's effect on the formation energy.", "The hull is built from a list of measured and predicted phases of these elements, in the same method. Most of those were relaxed by a learned potential and then loosely by DFT, which in a few left the potential's cell as it was.", "Our list of phases has no other structure of this formula, so none was compared.", "The gap in r²SCAN is typically 20 to 30% too narrow, by our tests."], "structure": {"cell": {"a": 3.745, "c": 8.754}, "sites": [["Lu", "1a", 0, 0, 0], ["Sb", "2h", 0.5, 0.5, 0.2765], ["O", "4i", 0, 0.5, 0.1559], ["Cl", "1b", 0, 0, 0.5]], "relaxed_in": "r²SCAN", "before_relaxation": {"source": "a calculated one from the Alexandria database", "space_group": "P4/mmm", "cell": {"a": 3.766, "c": 8.792}, "sites": [["Lu", "1a", 0, 0, 0], ["Sb", "2h", 0.5, 0.5, 0.2768], ["O", "4i", 0, 0.5, 0.1544], ["Cl", "1b", 0, 0, 0.5]]}}, "values": {"formation_energy_eV_per_atom": -2.187, "energy_above_hull_meV_per_atom": 0, "cohesive_energy_eV_per_atom": 4.95, "band_gap_eV": 1.31, "gap_is_direct": false, "least_direct_gap_eV": 1.88, "density_g_per_cm3": 7.01, "volume_Å3_per_atom": 15.34, "magnetic_order": "none", "formation_energy_with_spin_orbit_eV_per_atom": -2.174, "band_gap_with_spin_orbit_eV": 1.28, "least_direct_gap_with_spin_orbit_eV": 1.84, "dimensions_of_bonding": 3, "is_polar": false, "nearest_neighbours_Å": {"Sb–O": 2.15, "Lu–O": 2.32, "Sb–Cl": 3.29}, "neighbours": {"Lu": "8 O at 2.32 Å [LuO₈ cube]", "Sb": "4 O at 2.15 Å and 4 Cl at 3.29 Å", "O": "2 Sb at 2.15 Å and 2 Lu at 2.32 Å", "Cl": "8 Sb at 3.29 Å"}, "shortest_distances_of_other_pairs_Å": {"Lu–Sb": 3.59, "Lu–Lu": 3.74, "Sb–Sb": 3.74}, "lowest_mixture_of_other_formulas": [{"formula": "Lu3Sb5O12", "space_group": "I-43m", "share_of_atoms": 0.625, "formation_energy_eV_per_atom": -2.385, "structure_is_from": "the Materials Project"}, {"formula": "SbOCl", "space_group": "P2_1/c", "share_of_atoms": 0.281, "formation_energy_eV_per_atom": -1.289, "structure_is_from": "the Materials Project"}, {"formula": "LuOCl", "space_group": "R-3m", "share_of_atoms": 0.094, "formation_energy_eV_per_atom": -3.387, "structure_is_by_analogy": true}], "energy_above_that_mixture_meV_per_atom": -17}, "notes_on_the_results": {"notes": ["Through its 8 O, Lu shares edges with 4 Lu and 8 Sb. Through its 4 O and 4 Cl, Sb shares faces with 5 Sb, edges with 4 Lu and 4 Sb, and corners with 8 Sb.", "The formation energy is relative to hcp Lu (ferromagnetic in r²SCAN, unlike the real metal; the moments lower that metal by about 25 meV per Lu atom), rhombohedral Sb, O₂ molecules and Cl₂ molecules.", "The relaxed crystal is itself among the listed phases, one from Alexandria.", "No moments survive from a start with parallel spins.", "The band gap is indirect, from R to Γ. The least direct gap lies at Γ."]}, "run_times": {"relaxation_and_ground_state": ["The learned potential PET-MAD, first guess at the structure, which DFT may not use (8 atoms): 9 s on 4 vCPUs (Intel Xeon).", "Our DFT code, r²SCAN single point, 2 runs (8 atoms): 7 s (72 k-points, spin-polarised) and 8 s (64 k-points) on 4 vCPUs (Intel Xeon).", "Our DFT code, r²SCAN relaxation, 2 runs (8 atoms): 11 s (72 k-points, 6 steps) and 13 s (294 k-points, 2 steps) on 4 vCPUs (Intel Xeon).", "Our DFT code, r²SCAN single point with band energies, 2 runs (8 atoms, 72 k-points): 5 s (bands at 15 k-points) and 13 s (bands at 70 k-points) on 4 vCPUs (Intel Xeon).", "Our DFT code, r²SCAN+SOC single point with band energies (8 atoms, 64 k-points, bands at 10 k-points): 12 s on 4 vCPUs (Intel Xeon).", "Together these used 5.2 vCPU-minutes."]}}